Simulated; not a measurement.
{"formula": "La4Cu6MnS10", "space_group": "P-1", "property": "vacancy", "of": {"defect": "La vacancy", "site": ["La", "2i", 0.2234, 0.426, 0.6722], "charge": 0}, "method": {"name": "r²SCAN supercell, relaxed in a fixed cell", "program": "dft", "known_error": "In 25 pure metals the vacancy's energy was 0.3 eV from the measured one on average and up to 1.1 eV off, and five vacancies other than O's in compounds with a gap were 0.2 to 1.1 eV too low; no alloy or metallic compound was checked, and of magnetic compounds only two oxides, whose O vacancies were 0.3 and 0.9 eV too high."}, "notes": ["It is in an antiferromagnetic supercell of 84 atoms that repeats every 10.8 Å.", "In the compound the chemical potential of La is at most its element's, and wherever it is lower, the vacancy costs less by as much.", "This functional tends to spread holes that may really be localised, with a distortion and a deep level, and no starting structure was made to localise a single one.", "Only the neutral defect was calculated, though in a crystal with a gap a charged one may cost less.", "An element's sites are numbered in the order in which the structure lists them.", "The remaining notes are on the crystal's structure and ground state.", "r²SCAN can choose the wrong magnetic order, or give one to a crystal that really has none."], "caution": "Some of these results are doubtful; see the notes after them.", "structure": {"cell": {"a": 6.604, "b": 7.301, "c": 8.822, "alpha": 83.56, "beta": 74.3, "gamma": 89.86}, "sites": [["La", "2i", 0.2234, 0.426, 0.6722], ["La", "2i", 0.4421, 0.0899, 0.2523], ["Cu", "2i", 0.057, 0.8391, 0.5492], ["Cu", "2i", 0.1671, 0.4041, 0.0734], ["Cu", "2i", 0.2764, 0.7039, 0.1543], ["Mn", "1a", 0, 0, 0], ["S", "2i", 0.0293, 0.9142, 0.283], ["S", "2i", 0.1802, 0.4069, 0.3315], ["S", "2i", 0.1804, 0.6924, 0.9187], ["S", "2i", 0.372, 0.2056, 0.9258], ["S", "2i", 0.41, 0.7707, 0.4997]], "relaxed_in": "r²SCAN", "starting_structure": "a measured one from the Crystallography Open Database"}, "values": {"formation_energy_with_its_atom_put_in_its_element_eV": 7.09, "the_same_with_no_atom_moved_eV": 7.92, "element_as": "double hcp La (space group P6_3/mmc)", "change_of_net_moment_muB": null}, "ground_state": {"method": "r²SCAN", "program": "dft", "energy_above_hull_meV_per_atom": 6, "magnetic_order": "antiferromagnetic"}, "notes_on_the_results": {"notes": ["Of the sites that DFT relaxed, the cheapest is La1.", "Relaxing moves the nearest atoms: 7 S by between 0.03 Å inwards and 0.16 Å outwards; 4 Cu by 0.05 to 0.70 Å inwards. That counts only the distance from the site, and the whole move is up to 1.22 Å. The distances that shorten by 0.4 Å or more, to under 3.6 Å, are 1 Cu–Cu from 3.64 to 2.53 Å, 1 Cu–S from 3.85 to 2.35 Å, 1 Cu–Cu from 3.53 to 2.63 Å, 1 Cu–La from 4.20 to 3.47 Å, 1 Cu–S from 3.62 to 2.44 Å and 1 Cu–Mn from 4.19 to 3.54 Å. One further Cu atom moves by 1.5 Å.", "It has a net moment of 1.48 μB. This cell's electrons don't divide between the spins in whole numbers, as a lone defect's would, so its moment is unsure. The crystal's gap in r²SCAN is 1.77 eV, and the vacancy leaves 3.0 holes in the valence band or near it. Electrons or holes crowd the band of so small a cell, and an estimate of that, 0.02 eV, has been taken off the energy.", "A learned potential (PET-OMat) gave DFT its first guesses, and found no other low minimum by pushing the atoms around this vacancy. 16 further starting structures for DFT had a new bond between two of the vacancy's anions, or one anion moved into the empty site. One of the first kind gave the lowest form, though those anions moved apart again. Also relaxed: La1 from a starting structure with bonded anions, 0.06 eV higher (its largest move is Cu's 1.58 Å and its shortest new contact is Cu–S at 2.33 Å); La2 from a pushed guess, 0.11 eV higher (its largest move is Cu's 1.54 Å and its shortest new contact is Cu–S at 2.25 Å); La1 from a starting structure with bonded anions, 0.11 eV higher (its largest move is Cu's 1.20 Å and its shortest new contact is Cu–S at 2.48 Å); La2 from a starting structure with an anion in the empty site, 0.11 eV higher; La1 from its first guess, 0.17 eV higher; La2 from its first guess, 0.33 eV higher; La2 from the undistorted crystal, 0.48 eV higher; La1 from a starting structure with an anion in the empty site, 1.07 eV higher; La2 from a starting structure with an anion in the empty site, 1.17 eV higher; La1 from a starting structure with an anion in the empty site, 1.56 eV higher; La1 from a starting structure with an anion in the empty site, 2.34 eV higher.", "The remaining notes are on the crystal's structure and ground state.", "Without a U, the gap in r²SCAN of a compound with moments on an open d shell can be several times too narrow."]}, "run_times": {"this_property": ["The learned potential PET-OMat, relaxations of a supercell with a vacancy (83 atoms, 2 defect positions): 2.3 min on 16 vCPUs (AMD EPYC).", "r²SCAN relaxation in a fixed cell, 23 runs (4 k-points, spin-polarised): from 67 s (83 atoms, 4 steps) to 6.4 min (83 atoms, 21 steps) on 16 vCPUs (AMD EPYC), summing to 69 min.", "r²SCAN single point, 30 runs (spin-polarised): from 13 s (42 atoms, 8 k-points) to 2.7 min (83 atoms, 12 k-points) on 16 vCPUs (AMD EPYC), summing to 35 min.", "Together these used 28 vCPU-hours.", "Its runs, timed or not, include those on the perfect crystal, but not any shared ones behind its element's energy."]}}